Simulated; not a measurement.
{"formula": "Hf2RuSi2", "space_group": "C2/m", "property": "plasma frequency and Fermi velocity", "method": {"name": "r²SCAN", "program": "The DFT code and BoltzTraP2 26.3.1", "known_error": "In our tests on 28 metals, its plasma frequencies missed the measured ones by 13% in the median and were mostly too high, most of all in the magnets Fe and FeSn, at 1.7 and 2.6 times the measured."}, "notes": ["BoltzTraP2 interpolated the bands from 404 irreducible k-points. The sums over the Fermi surface are at 300 K, without spin–orbit coupling. The plasma frequency is Drude's, unscreened. All electrons are taken to have one mean free path λ, which isn't calculated. Correlations that make electrons heavier are left out."], "caution": "The crystal's structure or ground state is in some doubt; see the notes after the results.", "structure": {"cell": {"a": 9.917, "b": 3.994, "c": 9.423, "beta": 118.28}, "sites": [["Hf", "4i", 0.0059, 0, 0.1801], ["Hf", "4i", 0.1849, 0, 0.5987], ["Ru", "4i", 0.2757, 0, 0.1272], ["Si", "4i", 0.3597, 0, 0.9272], ["Si", "4i", 0.482, 0, 0.621]], "relaxed_in": "r²SCAN", "starting_structure": "a calculated one from the Alexandria database"}, "values": {"plasma_frequency_eV": 2.68, "rms_fermi_velocity_1e5_m_per_s": 3.62, "resistivity_times_mean_free_path_1e-16_ohm_m2": 26.3, "lowest_plasma_frequency_eV": 2.23, "highest_plasma_frequency_eV": 3.08, "resistivity_times_mean_free_path_along_best_axis_1e-16_ohm_m2": 21.8, "resistivity_times_mean_free_path_along_worst_axis_1e-16_ohm_m2": 35.1}, "ground_state": {"method": "r²SCAN", "program": "dft", "energy_above_hull_meV_per_atom": 30, "magnetic_order": "none"}, "notes_on_the_results": {"notes": ["The plasma frequency is 3.08 eV at 6° from the normal to the bc plane, 2.65 along b and 2.23 at 6° from c, with a root mean square of 2.68. On their own k-mesh, these sums have 0.34 states per eV and atom at the Fermi level.", "The resistivity times λ is 21.8 × 10⁻¹⁶ Ω m² at 7° from the normal to the bc plane, 25.3 along b and 35.1 at 7° from c, with a harmonic mean of 26.3.", "The remaining notes are on the crystal's structure and ground state.", "Another structure of this formula, one from OQMD in space group P4/mbm, lies 15 meV per atom below the crystal."]}, "run_times": {"this_property": ["r²SCAN single point with band energies, 3 runs (10 atoms, 288 k-points): from 13 s (bands at 404 k-points) to 28 s (bands at 320 k-points) on 16 vCPUs, summing to 57 s.", "BoltzTraP2, band interpolation and Boltzmann transport, 2 runs (10 atoms, 6 bands): 3 s (134 irreducible k-points) and 3 s (404 irreducible k-points) on 4 vCPUs (AMD EPYC).", "Together these used 16 vCPU-minutes."]}}